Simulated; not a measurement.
{"formula": "MgPtAl5", "space_group": "P4/mmm", "property": "relaxed structure and formation energy", "method": {"name": "r²SCAN", "program": "dft", "known_error": "On alloys and other crystals with few anions or none in our tests, it missed measured formation enthalpies by 0.05 eV per atom and volumes by 1.5% on average. Its competing phases and elements may have used any of our builds. Put on one zero, their energies agreed within 0.13 meV per atom in nine of ten, but about one magnetic run in fifty ended in another state."}, "notes": ["A learned potential took the relaxation's first steps, and DFT finished it. No distortion of lower symmetry was looked for, except any that an order of spins or orbitals brings, so the crystal may be unstable against one.", "The values with spin–orbit coupling rest on a further run, with no atom moved. All the others leave it out.", "The hull is built from a list of measured and predicted phases of these elements, in the same method. Most of those were relaxed by a learned potential and then loosely by DFT, which in a few left the potential's cell as it was.", "In our tests the cohesive energies of 22 transition metals missed by 0.4 eV per atom on average, and a compound carries its elements' errors in proportion.", "The states at the Fermi level are averaged over about 0.1 eV.", "A label such as Al1 counts that element's sites, in the structure's order.", "The formation energy is relative to hcp Mg, fcc Pt and fcc Al.", "Our list of phases has no other structure of this formula, so none was compared."], "structure": {"cell": {"a": 4.218, "c": 6.787}, "sites": [["Mg", "1a", 0, 0, 0], ["Pt", "1b", 0, 0, 0.5], ["Al", "1c", 0.5, 0.5, 0], ["Al", "4i", 0, 0.5, 0.2902]], "relaxed_in": "r²SCAN", "before_relaxation": {"source": "a calculated one from the Alexandria database", "space_group": "P4/mmm", "cell": {"a": 4.254, "c": 6.817}, "sites": [["Mg", "1a", 0, 0, 0], ["Pt", "1b", 0, 0, 0.5], ["Al", "1c", 0.5, 0.5, 0], ["Al", "4i", 0, 0.5, 0.2891]]}}, "values": {"formation_energy_eV_per_atom": -0.379, "energy_above_hull_meV_per_atom": 68, "cohesive_energy_eV_per_atom": 4.0, "band_gap_eV": 0.0, "states_at_fermi_level_per_eV_per_atom": 0.3, "unenhanced_sommerfeld_coefficient_mJ_per_K2_per_mol_of_atoms": 0.71, "density_g_per_cm3": 4.87, "volume_Å3_per_atom": 17.25, "magnetic_order": "none", "formation_energy_with_spin_orbit_eV_per_atom": -0.376, "band_gap_with_spin_orbit_eV": 0.0, "states_at_fermi_level_with_spin_orbit_per_eV_per_atom": 0.31, "dimensions_of_bonding": 3, "is_polar": false, "nearest_neighbours_Å": {"Pt–Al": 2.54, "Al–Al": 2.85, "Mg–Al": 2.89}, "neighbours": {"Mg": "12 Al (8 at 2.89 and 4 at 2.98 Å)", "Pt": "8 Al at 2.54 Å [cube]", "Al1": "8 Al at 2.89 Å and 4 Mg at 2.98 Å [cuboctahedron]", "Al2": "2 Pt at 2.54 Å (112° apart), 7 Al (1 at 2.85, 2 at 2.89 and 4 at 2.98 Å) and 2 Mg at 2.89 Å"}, "shortest_distances_of_other_pairs_Å": {"Mg–Pt": 3.39}, "lowest_mixture_of_other_formulas": [{"formula": "Mg4Pt9Al24", "space_group": "P-1", "share_of_atoms": 0.378, "formation_energy_eV_per_atom": -0.744, "structure_is_by_analogy": true}, {"formula": "Al", "share_of_atoms": 0.316}, {"formula": "Mg2PtAl3", "space_group": "P6_3/mmc", "share_of_atoms": 0.306, "formation_energy_eV_per_atom": -0.542, "structure_is_from": "Alexandria"}], "energy_above_that_mixture_meV_per_atom": 68}, "notes_on_the_results": {"notes": ["No moments survive from a start with parallel spins."]}, "run_times": {"relaxation_and_ground_state": ["The learned potential PET-MAD, first guess at the structure, which DFT may not use (7 atoms): 8 s on 4 vCPUs (AMD EPYC).", "r²SCAN single point, 4 runs (7 atoms): from 6 s (294 k-points, light settings) to 12 s (720 k-points) on 4 vCPUs (AMD EPYC), summing to 34 s.", "r²SCAN relaxation (7 atoms, 300 k-points, 5 steps): 10 s on 4 vCPUs (AMD EPYC).", "r²SCAN relaxation (7 atoms, 720 k-points, 4 steps): 8 s on 16 vCPUs (AMD EPYC).", "r²SCAN single point with band energies (7 atoms, 384 k-points, bands at 186 k-points): 12 s on 4 vCPUs (AMD EPYC).", "r²SCAN single point with density of states (7 atoms, 245 k-points, 1,960-point k-mesh for the density of states): 10 s on 4 vCPUs (AMD EPYC).", "r²SCAN+SOC single point with density of states (7 atoms, 245 k-points, 1,960-point k-mesh for the density of states): 11 s on 16 vCPUs (AMD EPYC).", "Together these used 10 vCPU-minutes."]}}